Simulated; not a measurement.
{"formula": "PtAg2Au2", "space_group": "P-1", "property": "Bader charges", "method": {"name": "r²SCAN, with Bader's analysis of the density", "program": "our DFT code", "known_error": "In our tests on over 100 crystals, our DFT code's and VASP's mean charges of an element differed by 0.01 e in the median, and by about 0.3 e at most, in perchlorates, where our DFT code's match a calculation with all the electrons."}, "notes": ["A Bader charge is not an oxidation state: in a salt it's usually smaller, and in an alloy it also counts how the atoms share the space.", "Our own script averages the atoms' charges, and gives any maximum of the density on a bond between two like atoms of a non-metal or metalloid to those atoms.", "Electrons between the atoms, as in an electride, count as an atom's unless the density has a maximum there.", "The values leave out spin–orbit coupling."], "structure": {"cell": {"a": 5, "b": 5.534, "c": 6.851, "alpha": 105.25, "beta": 110.86, "gamma": 91.19}, "sites": [["Pt", "2i", 0.0104, 0.443, 0.1874], ["Ag", "2i", 0.387, 0.3481, 0.6014], ["Ag", "2i", 0.4141, 0.2484, 0.9979], ["Au", "2i", 0.183, 0.9489, 0.2023], ["Au", "2i", 0.2053, 0.8302, 0.5921]], "relaxed_in": "r²SCAN", "starting_structure": "a calculated one from the Alexandria database"}, "values": {"mean_charges_e": {"Pt": -0.26, "Ag": 0.25, "Au": -0.12}, "mean_basin_volumes_Å3": {"Pt": 18.1, "Ag": 15.3, "Au": 18.0}}, "ground_state": {"method": "r²SCAN", "program": "our DFT code", "energy_above_hull_meV_per_atom": 35, "magnetic_order": "none"}, "run_times": {"this_property": ["Our DFT code, r²SCAN single point with Bader charges (10 atoms, 560 k-points): 30 s on 16 vCPUs (AMD EPYC)."]}}